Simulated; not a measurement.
{"formula": "BaO", "space_group": "Fm-3m", "property": "the optical frequencies, with the atoms that move in each", "method": {"name": "lattice dynamics at Γ, starting from the crystal as relaxed in MS2", "program": "VASP 6.6.1", "run_in": "MS2", "as_run": ["VASP calculated the vibrations at Γ from displacements in MS2, for the relaxed crystal."], "in_general": "The harmonic frequencies at the zone centre of the primitive cell are calculated in the ground state's own method and magnetic order, for a metal or an insulator. They leave out the longitudinal shift, anharmonicity and the rest of the zone, so they can't show that a crystal is stable. Against 15 or more crystals' measurements, r²SCAN's and HSE06's highest frequency was typically 2 or 3% off, more if soft. Our DFT code gives the force constants, or VASP the forces on displaced atoms, from which our own scripts take them. The scripts impose the crystal's symmetry and the acoustic sum rule, and find the modes."}, "notes": ["VASP calculated the vibrations at Γ from displacements in MS2, for the relaxed crystal."], "values": {"lowest_optical_vibration_at_Γ_in_cm⁻¹": 62, "highest_vibration_at_Γ_without_the_longitudinal_shift_in_cm⁻¹": 62}, "structure": {"cell": {"a": 5.528}, "sites": [["Ba", "4a", 0, 0, 0], ["O", "4b", 0.5, 0.5, 0.5]], "relaxed_in": "MS2", "starting_structure": "a measured one from the Crystallography Open Database"}, "notes_on_the_results": {"notes": ["Optical vibrations at Γ in cm⁻¹: 62 (×3). Its kinetic energy is 90% O and 10% Ba. In a polar crystal these are the transverse frequencies.", "Each element's frequency in cm⁻¹, if one of its atoms moved in every primitive cell, all in step, with the other atoms held, as a root mean square over sites and directions: Ba 20 and O 59. That leaves out the forces between an atom and its own copies, the nearest 3.9 Å away, so an atom that moved alone could be far faster. The root mean square of all the frequencies at Γ, with the three acoustic ones as zero, is 44 cm⁻¹."]}, "run_times": {"this_calculation": ["VASP, MS2 forces in one displaced cell for Γ phonons, 2 runs (2 atoms, 7×7×7 k-mesh): 21 s each on 16 vCPUs (Intel Xeon)."]}}